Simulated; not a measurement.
{"material": "amorphous SiO₂/largely crystalline HfO₂ with an oxide layer of 75% Al and 25% P", "family": "dipole layers between amorphous silica and largely crystalline hafnia", "design": {"dopant": "Al", "codopant": "P", "share": 25}, "added_cations_1e14_per_cm2": {"Al": 5.44, "P": 1.81}, "method": "Learned potentials made this structure. NEP89 quenched the two films, and PET-MAD relaxed them, and then, with every mass set to 25 u, melted the middle of the stack at 5000 K, held it at 3200 K for 4.5 ps, cooled it to 1400 K in 9 ps and then to 100 K, and relaxed it. r²SCAN at 500 eV (PAW, Γ point, dipole correction) then relaxed it for up to 12 steps, towards 0.12 eV/Å. Atoms tagged 0 stayed where the potentials put them, and those tagged 2 moved as one body. The undoped stacks' and crystalline oxides' values were calculated beforehand in the DFT code, with the same PAW files. A threshold shift is the vacuum step of a blank, which is the same stack with a layer of HfO₂, less this stack's. In trials with P alone, no chain of bonds joined the silica to the hafnia in 3 of 16 cells. The shift of such a cell is that of two separate faces with the oxide between them, and not of a bonded gate stack.", "check_against_measurements": "This method missed its check: for six elements, differences between mean shifts were 0.32 V off, where 0.25 was allowed and predicting no change gives 0.44. That supports a large change's direction, and not its size. The other quantities are unchecked. Measured with Al alone, in other stacks: +40 mV for each 10¹⁴/cm² (Suarez-Segovia et al., IEEE Electron Device Letters), and +0.12 V for 0.56 nm of its oxide (Zheng et al., IEEE Transactions on Electron Devices, 2022). No measured shift was compared for P.", "limits": "There is no silicon channel, gate metal or fixed charge, and the layer was put at the interface by hand. The potentials have no explicit long-range electrostatics. PET-MAD's energies favour large dipoles more than r²SCAN's do, so it probably exaggerates differences between layers. The slab's free faces can set its gap. The melt's height is fixed by an assumed volume for each oxide, which the added thickness mostly repeats.", "note": "This is one small glass. Its step scatters from glass to glass by 0.6 to 1.2 V, depending on the layer, so only the mean of many is a prediction. A state's shares are as the DFT code divides it among the atoms, and another division would give other shares.", "zero_of_the_shifts": "The blank only adds HfO₂ to HfO₂, which should shift nothing, yet its vacuum step lies 0.26 ± 0.05 V from that of the stack with no layer, for an unknown cause. So the zero of these shifts is unsure by about that much, and those from the blank were mostly more negative than the measured ones.", "threshold_shift_of_all_cells_V": {"mean": 0.041, "standard_error": 0.094, "cells": 127, "mean_from_the_stack_with_no_layer": 0.302}, "r2SCAN": {"vacuum_step_hafnia_less_silica_eV": -1.575, "slab_gap_eV": 4.527, "highest_filled_state_shares": {"Si": 0.0, "O": 0.95, "Hf": 0.05, "Al": 0.0, "P": 0.0}, "lowest_empty_state_shares": {"Si": 0.0, "O": 0.39, "Hf": 0.6, "Al": 0.0, "P": 0.0}, "threshold_shift_V": 0.067, "largest_force_left_eV_per_angstrom": 0.173, "dopants": {"Al": {"effective_coordination_number": 3.85, "oxygen_bond_angstrom": 1.783, "share_of_its_oxygens_on_Si": 0.53, "share_of_its_oxygens_on_Hf": 0.29}, "P": {"effective_coordination_number": 3.96, "oxygen_bond_angstrom": 1.537, "share_of_its_oxygens_on_Si": 0.25, "share_of_its_oxygens_on_Hf": 0.5}}, "Si_O_Si_bridges": 42, "oxygens_on_one_Si": 12, "O_O_bonds": 0}, "structure_from_the_learned_potentials": {"cell_angstrom": [10.5, 10.5, 29.0], "elements": "Si O O O O O O Si O Si O O Si O Si Si O O O O O O O Si O Si Si Si O Si O O Si O Si O O O Si Si O O O O O O Si Si O O O O O O Si Si O O O O O Si Si O O O O Si O Si O Si O Hf Hf O Hf Hf Hf O O Hf Hf O O Hf Hf O Hf O O O O O O O Hf O Hf Hf O O O Hf O O O O O O Hf O O Hf O O O Hf O O O Hf O O O Hf O Hf O O O O O O O Hf Hf O Hf Hf O O O O O Al O O Al O Al Al P O O Al O O Al O O O P O O O", "tags": "0001010101010001011001101010100111000001011010011110001100101100101111101222212122212212112121222111122122112211111112222221122111212121122121111111111111111111111111", "positions_angstrom": [[4.192, 7.309, 6.353], [10.113, 2.678, 7.029], [5.676, 0.878, 5.231], [4.248, 4.871, 12.245], [7.445, 2.252, 6.737], [5.166, 0.518, 11.875], [2.158, 2.069, 6.508], [5.885, 9.621, 11.337], [2.629, 6.923, 6.126], [1.69, 2.83, 12.75], [1.363, 6.406, 8.454], [2.456, 5.732, 10.673], [7.486, 5.762, 8.688], [6.693, 7.176, 8.575], [5.198, 10.013, 6.05], [8.496, 0.291, 9.906], [8.448, 8.192, 6.487], [7.525, 5.069, 10.148], [10.26, 6.547, 12.787], [10.499, 6.681, 6.086], [5.989, 3.708, 5.363], [3.83, 3.482, 10.025], [0.906, 7.818, 10.809], [3.377, 1.341, 7.304], [2.075, 7.837, 13.152], [1.363, 6.176, 6.826], [0.464, 1.322, 15.163], [5.959, 2.256, 6.114], [7.128, 0.02, 10.744], [1.162, 3.162, 7.19], [6.44, 9.789, 7.072], [8.933, 4.144, 12.149], [1.142, 6.394, 10.027], [9.605, 0.468, 11.052], [8.837, 1.728, 7.334], [5.156, 6.067, 5.994], [8.263, 9.516, 8.89], [6.666, 4.734, 7.734], [5.213, 7.354, 9.191], [10.215, 5.098, 12.03], [4.788, 8.552, 5.447], [6.69, 2.891, 11.621], [4.878, 5.953, 9.918], [4.737, 2.256, 7.214], [7.79, 0.91, 13.14], [1.644, 3.34, 8.745], [6.424, 5.077, 6.14], [6.332, 1.54, 12.482], [5.653, 1.878, 13.893], [2.949, 3.257, 13.757], [0.951, 4.24, 12.604], [8.926, 6.031, 8.004], [8.643, 1.626, 8.942], [3.774, 10.405, 6.72], [3.878, 4.615, 13.775], [7.411, 4.375, 11.618], [4.245, 7.67, 7.951], [7.83, 5.786, 5.639], [5.208, 8.645, 10.213], [1.404, 4.589, 6.503], [8.523, 5.397, 14.692], [0.564, 7.926, 12.418], [8.938, 6.659, 6.494], [8.978, 0.225, 6.722], [0.68, 1.768, 13.517], [2.813, 1.052, 8.801], [10.42, 5.423, 10.452], [2.577, 2.446, 9.749], [2.018, 2.187, 11.277], [3.858, 4.974, 10.679], [6.183, 8.743, 12.652], [8.029, 9.513, 7.279], [4.172, 9.381, 20.099], [9.464, 1.445, 23.342], [4.217, 9.278, 22.241], [0.718, 7.839, 23.765], [5.966, 1.443, 23.343], [0.778, 2.976, 18.228], [9.464, 6.694, 23.341], [3.102, 9.805, 17.762], [2.466, 8.162, 21.948], [7.714, 9.281, 22.244], [2.466, 6.691, 23.338], [6.159, 1.723, 18.633], [0.712, 5.398, 23.708], [0.716, 4.028, 22.239], [9.27, 5.409, 19.653], [7.71, 5.401, 23.714], [2.376, 0.277, 19.622], [0.872, 9.479, 20.162], [7.717, 2.593, 23.768], [10.191, 9.384, 17.815], [5.966, 2.914, 21.953], [2.444, 1.669, 18.006], [7.717, 7.842, 23.769], [4.215, 7.839, 23.767], [7.714, 4.031, 22.242], [2.503, 4.144, 18.161], [4.073, 8.105, 18.478], [5.917, 0.061, 19.644], [7.749, 9.766, 20.089], [2.466, 2.911, 21.947], [4.214, 2.59, 23.767], [0.489, 7.668, 17.309], [7.711, 0.152, 23.717], [9.454, 0.192, 21.757], [5.938, 9.148, 18.102], [1.776, 0.438, 15.46], [0.718, 2.59, 23.766], [2.461, 0.187, 21.756], [2.492, 5.532, 19.622], [9.48, 3.866, 18.377], [8.936, 7.376, 16.378], [4.246, 2.787, 18.508], [4.219, 6.7, 19.951], [0.323, 2.449, 16.301], [9.521, 0.576, 14.826], [0.716, 9.278, 22.24], [9.464, 8.166, 21.953], [5.961, 0.191, 21.757], [0.712, 0.149, 23.71], [4.216, 4.029, 22.24], [2.462, 5.437, 21.755], [8.737, 1.372, 18.366], [7.218, 2.272, 15.984], [5.966, 6.691, 23.342], [5.96, 5.44, 21.755], [5.883, 5.505, 19.492], [6.764, 9.81, 15.325], [7.945, 5.229, 17.013], [4.216, 0.148, 23.712], [0.625, 1.476, 19.602], [5.967, 8.164, 21.953], [4.105, 1.376, 19.92], [9.453, 5.441, 21.756], [7.654, 2.974, 17.946], [9.621, 10.456, 19.434], [9.465, 2.915, 21.953], [2.466, 1.442, 23.34], [7.005, 7.625, 17.295], [4.215, 5.397, 23.711], [2.299, 7.11, 18.283], [7.528, 4.22, 20.033], [0.735, 4.437, 20.087], [0.011, 5.599, 16.371], [7.688, 0.758, 14.994], [4.068, 8.346, 14.604], [5.776, 4.078, 17.993], [5.886, 8.628, 14.359], [4.34, 1.926, 16.445], [5.543, 2.659, 15.395], [9.546, 0.295, 12.801], [2.792, 7.508, 14.489], [7.531, 6.739, 19.119], [10.363, 6.819, 18.956], [3.007, 0.699, 16.635], [5.25, 4.394, 14.741], [3.176, 5.967, 14.415], [6.765, 5.611, 14.35], [6.745, 5.398, 12.654], [4.181, 4.198, 20.079], [1.851, 7.732, 15.647], [9.04, 5.802, 16.078], [5.324, 6.676, 17.681], [10.308, 9.218, 12.93], [6.431, 7.127, 15.182]]}, "structure_after_r2SCAN": {"cell_angstrom": [10.5, 10.5, 29.0], "elements": "Si O O O O O O Si O Si O O Si O Si Si O O O O O O O Si O Si Si Si O Si O O Si O Si O O O Si Si O O O O O O Si Si O O O O O O Si Si O O O O O Si Si O O O O Si O Si O Si O Hf Hf O Hf Hf Hf O O Hf Hf O O Hf Hf O Hf O O O O O O O Hf O Hf Hf O O O Hf O O O O O O Hf O O Hf O O O Hf O O O Hf O O O Hf O Hf O O O O O O O Hf Hf O Hf Hf O O O O O Al O O Al O Al Al P O O Al O O Al O O O P O O O", "tags": "0001010101010001011001101010100111000001011010011110001100101100101111101222212122212212112121222111122122112211111112222221122111212121122121111111111111111111111111", "positions_angstrom": [[4.192, 7.309, 6.353], [10.113, 2.678, 7.029], [5.676, 0.878, 5.231], [4.14, 4.726, 12.224], [7.445, 2.252, 6.737], [5.074, 0.444, 11.814], [2.158, 2.069, 6.508], [5.831, 9.587, 11.284], [2.629, 6.923, 6.126], [1.574, 2.682, 12.68], [1.363, 6.406, 8.454], [2.403, 5.682, 10.676], [7.486, 5.762, 8.688], [6.693, 7.176, 8.575], [5.198, 10.013, 6.05], [8.45, 0.293, 9.887], [8.448, 8.192, 6.487], [7.528, 5.044, 10.116], [10.154, 6.397, 12.729], [10.499, 6.681, 6.086], [5.989, 3.708, 5.363], [3.83, 3.47, 9.973], [0.732, 7.712, 10.72], [3.377, 1.341, 7.304], [1.988, 7.713, 12.953], [1.363, 6.176, 6.826], [0.368, 1.046, 14.95], [5.959, 2.256, 6.114], [7.062, 0.009, 10.694], [1.162, 3.162, 7.19], [6.44, 9.789, 7.072], [8.854, 4.009, 12.078], [1.08, 6.293, 10.0], [9.563, 0.424, 11.018], [8.837, 1.728, 7.334], [5.156, 6.067, 5.994], [8.263, 9.516, 8.89], [6.666, 4.734, 7.734], [5.213, 7.354, 9.191], [10.136, 4.953, 11.955], [4.788, 8.552, 5.447], [6.657, 2.771, 11.417], [4.848, 5.971, 9.955], [4.737, 2.256, 7.214], [7.658, 0.816, 13.056], [1.644, 3.34, 8.745], [6.424, 5.077, 6.14], [6.243, 1.495, 12.364], [5.515, 2.0, 13.684], [2.786, 3.087, 13.739], [0.849, 4.097, 12.568], [8.926, 6.031, 8.004], [8.643, 1.626, 8.942], [3.774, 10.405, 6.72], [3.704, 4.44, 13.724], [7.348, 4.254, 11.518], [4.245, 7.67, 7.951], [7.83, 5.786, 5.639], [5.148, 8.664, 10.144], [1.404, 4.589, 6.503], [8.188, 4.849, 14.666], [0.421, 7.793, 12.321], [8.938, 6.659, 6.494], [8.978, 0.225, 6.722], [0.544, 1.575, 13.348], [2.813, 1.052, 8.801], [10.393, 5.264, 10.386], [2.58, 2.433, 9.724], [2.0, 2.118, 11.218], [3.82, 4.948, 10.657], [6.112, 8.634, 12.549], [8.029, 9.513, 7.279], [3.975, 8.855, 19.738], [9.251, 0.907, 22.975], [4.003, 8.741, 21.874], [0.504, 7.302, 23.399], [5.752, 0.906, 22.976], [0.661, 2.514, 18.012], [9.251, 6.157, 22.974], [2.972, 9.363, 17.41], [2.253, 7.624, 21.582], [7.501, 8.744, 21.878], [2.252, 6.153, 22.971], [5.968, 1.316, 18.493], [0.499, 4.861, 23.341], [0.502, 3.49, 21.873], [9.054, 4.925, 19.268], [7.497, 4.863, 23.348], [2.181, -0.25, 19.27], [0.683, 8.928, 19.789], [7.503, 2.056, 23.402], [9.837, 8.756, 17.563], [5.752, 2.376, 21.586], [2.288, 1.214, 17.714], [7.503, 7.305, 23.402], [4.001, 7.302, 23.4], [7.5, 3.493, 21.876], [2.346, 3.727, 17.854], [3.945, 7.626, 18.094], [5.7, -0.425, 19.323], [7.524, 9.227, 19.748], [2.252, 2.374, 21.581], [4.0, 2.052, 23.4], [0.353, 7.177, 16.991], [7.497, -0.386, 23.35], [9.24, -0.346, 21.391], [5.764, 8.731, 17.752], [1.65, 0.114, 15.173], [0.504, 2.052, 23.399], [2.247, -0.351, 21.389], [2.176, 5.146, 19.24], [9.318, 3.254, 18.173], [8.813, 6.942, 16.076], [4.06, 2.314, 18.241], [3.985, 6.202, 19.556], [0.226, 2.163, 16.07], [9.408, 0.333, 14.663], [0.502, 8.74, 21.874], [9.251, 7.628, 21.586], [5.747, -0.347, 21.39], [0.499, -0.389, 23.343], [4.002, 3.491, 21.873], [2.248, 4.899, 21.389], [8.475, 0.768, 17.998], [7.079, 1.996, 15.795], [5.752, 6.154, 22.975], [5.746, 4.902, 21.388], [5.66, 5.013, 19.144], [6.63, 9.634, 15.165], [8.004, 4.906, 17.073], [4.002, -0.389, 23.346], [0.419, 0.914, 19.25], [5.753, 7.627, 21.587], [3.885, 0.852, 19.617], [9.24, 4.903, 21.389], [7.486, 2.459, 17.768], [9.394, 9.934, 19.124], [9.252, 2.378, 21.586], [2.252, 0.904, 22.973], [6.979, 7.247, 17.167], [4.002, 4.86, 23.344], [2.212, 6.666, 17.796], [7.309, 3.714, 19.66], [0.578, 3.84, 19.772], [-0.108, 5.176, 16.033], [7.598, 0.528, 14.867], [3.943, 8.131, 14.493], [5.578, 3.59, 17.566], [5.796, 8.424, 14.239], [4.219, 1.52, 16.185], [5.406, 2.496, 15.308], [9.432, 0.166, 12.725], [2.644, 7.344, 14.301], [7.4, 6.327, 18.997], [10.506, 6.122, 18.684], [2.908, 0.288, 16.326], [5.047, 4.277, 14.714], [2.961, 5.802, 14.295], [6.53, 5.363, 14.228], [6.617, 5.241, 12.538], [4.029, 3.717, 19.744], [1.616, 7.588, 15.383], [8.9, 5.366, 15.899], [5.315, 6.229, 17.419], [10.146, 9.062, 12.836], [6.336, 6.909, 15.031]]}, "run_times": ["melt and quench of 2 cells with the learned potential PET-MAD, 64 runs (166 atoms): 2,057 to 5,194 s each on 4 vCPUs (AMD EPYC, Intel Xeon).", "r²SCAN relaxation, 127 runs (166 atoms): 99 to 726 s each on 16 vCPUs (AMD EPYC, Intel Xeon).", "HSE06 single point, 4 runs (166 atoms): 439 to 823 s each on 16 vCPUs (AMD EPYC, Intel Xeon)."]}